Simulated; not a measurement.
{"formula": "C10H4F2I2N2", "space_group": "C2/c", "property": "Bader charges", "method": {"name": "r²SCAN+rVV10, with Bader's analysis of the density", "program": "our DFT code", "known_error": "In our tests on over 100 crystals, our DFT code's and VASP's mean charges of an element differed by 0.01 e in the median, and by about 0.3 e at most, in perchlorates, where our DFT code's match a calculation with all the electrons."}, "notes": ["Sites are numbered by element in the order of the structure's list, and are given only where an element's atoms differ by 0.05 e or more.", "A Bader charge is not an oxidation state: in a salt it's usually smaller, and in an alloy it also counts how the atoms share the space.", "Our own script averages the atoms' charges, and gives any maximum of the density on a bond between two like atoms of a non-metal or metalloid to those atoms.", "The values leave out spin–orbit coupling.", "The remaining notes are on the crystal's structure and ground state.", "In a crystal of molecules, the gap in r²SCAN+rVV10 was typically 35 to 45% narrower than by G₀W₀ in our tests."], "values": {"mean_charges_e": {"C": 0.32, "H": 0.08, "N": -1.32, "I": 0.23, "F": -0.7}, "charges_of_unlike_sites_e": {"C1": -0.24, "C2": 0.08, "C3": 0.01, "C4": 1.21, "C5": 0.55}, "mean_basin_volumes_Å3": {"C": 9.8, "H": 7.0, "N": 15.8, "I": 45.0, "F": 15.0}}, "structure": {"cell": {"a": 10.645, "b": 11.509, "c": 9.652, "beta": 106.67}, "sites": [["C", "8f", 0.0184, 0.2211, 0.427], ["C", "8f", 0.0198, 0.3042, 0.1828], ["C", "8f", 0.0287, 0.2284, 0.9526], ["C", "8f", 0.0981, 0.3935, 0.1551], ["C", "8f", 0.1107, 0.3193, 0.9433], ["H", "8f", 0.0016, 0.1635, 0.8683], ["H", "8f", 0.1507, 0.3271, 0.8521], ["N", "8f", 0.1442, 0.4029, 0.0438], ["I", "8f", 0.1555, 0.0909, 0.4255], ["F", "8f", 0.1307, 0.48, 0.2511]], "relaxed_in": "r²SCAN+rVV10", "starting_structure": "a measured one from the Crystallography Open Database"}, "ground_state": {"method": "r²SCAN+rVV10", "program": "our DFT code", "energy_above_hull_meV_per_atom": 340, "magnetic_order": "none"}, "notes_on_the_results": {"notes": ["The remaining notes are on the crystal's structure and ground state.", "The crystal's relaxation began in space group P-1 with 40 atoms in the primitive cell, and ended within 0.03 Å of the higher symmetry of space group C2/c."]}, "run_times": {"this_property": ["Our DFT code, r²SCAN+rVV10 single point with Bader charges (40 atoms, 75 k-points): 57 s on 16 vCPUs (Intel Xeon)."]}}